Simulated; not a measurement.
{"formula": "KC3O5N4H", "space_group": "P-1", "property": "lattice thermal conductivity", "of": {"temperature_K": 300}, "method": {"name": "the phonons' Boltzmann equation with three-phonon, four-phonon and isotope scattering, and wave-like tunnelling between branches, on forces from r²SCAN", "program": "The DFT code, phono3py 4.13 and FourPhonon 1.3, with our own scripts for the force constants", "known_error": "In our tests near 300 K, some in PBEsol, crystals that were too anharmonic for this method or had imaginary modes came out at 0.3 to 4 times the measured value."}, "notes": ["An element's sites are numbered in the order in which the structure lists them.", "Wavevectors q are in the reciprocal axes of the conventional cell.", "The remaining notes are on the crystal's structure and ground state.", "The gap in r²SCAN is typically 20 to 30% too narrow, by our tests."], "caution": "Some of these results are doubtful; see the notes after them.", "structure": {"cell": {"a": 6.815, "b": 7.218, "c": 7.836, "alpha": 85.09, "beta": 82.54, "gamma": 65.01}, "sites": [["K", "2i", 0.1909, 0.1642, 0.4354], ["C", "2i", 0.2376, 0.1319, 0.902], ["C", "2i", 0.3903, 0.3282, 0.8403], ["C", "2i", 0.4876, 0.4552, 0.7418], ["O", "2i", 0.1611, 0.7176, 0.7737], ["O", "2i", 0.1991, 0.5404, 0.4042], ["O", "2i", 0.1983, 0.8244, 0.2863], ["O", "2i", 0.2804, 0.1776, 0.0501], ["O", "2i", 0.4222, 0.7771, 0.6247], ["N", "2i", 0.301, 0.2183, 0.7681], ["N", "2i", 0.2961, 0.6356, 0.3193], ["N", "2i", 0.3556, 0.6583, 0.7106], ["N", "2i", 0.3835, 0.3098, 0.0079], ["H", "2i", 0.1588, 0.0292, 0.9064]], "relaxed_in": "r²SCAN", "starting_structure": "a measured one from the Crystallography Open Database"}, "values": {"conductivity_W_per_m_K": null}, "ground_state": {"method": "r²SCAN", "program": "dft", "energy_above_hull_meV_per_atom": 711, "magnetic_order": "none"}, "notes_on_the_results": {"notes": ["The conductivity isn't settled, since the calculation gives its phonons a mean width of 36.4% of their frequencies, counting none as over 100%, which is too wide for the method, whose limit is 8%. That width may be the method's error, since the crystal has stiff bonds, with phonons up to 3248 cm⁻¹, and where such bonds swing, as in a molecular ion, this method can overstate four-phonon scattering. Without four-phonon scattering, whose calculated rates are unsure once they are so high, the mean width would be 4.3%. The fitted force constants give no imaginary phonon.", "The solution itself came to 0.86 W/(m K), as a mean over directions. That and the figures below may be far off, and count as no values. In our tests, crystals that were too anharmonic mostly came out at 0.4 to 0.9 times their measured conductivities, but CuI at 4 times. The force constants were fitted to the forces in 142 randomly displaced supercells, with Born charges found by perturbation theory with r²SCAN.", "By direction, the solution came to 0.98 W/(m K) along a, 1.13 along b and 0.77 along c, and its principal values are 0.50, 0.76 and 1.31. The lowest lies 27° from the normal to b and c.", "The heat capacity is 1.76 MJ/(m³ K). In displacements as large as classical thermal motion's, the cubic forces are 12% of the harmonic ones. The strongest bonds set that figure, which says little of a loosely held atom. Over all the modes, most of which carry little heat, the phonons' widths are on average 36.4% of their frequencies, and would be 4.3% without four-phonon scattering. Four-phonon collisions make 58% of the scattering of those that carry the heat.", "Half of the heat is carried by phonons below 28 cm⁻¹, and nine tenths below 81, in a spectrum that reaches 3248 and whose widest gap runs from 1570 to 3245. Half is carried by free paths of over 3.5 nm, in modes that hold 0.31% of the heat capacity. Half is carried by phonons that are faster than 2.0 km/s, and half by those that live longer than 1.6 ps. These medians follow whichever modes still carry the heat, so more scattering can raise them. Those figures are of the mean over directions. In the worst one, half of the heat is carried by modes that hold 0.13% of the heat capacity, and the carriers' velocities have a median component that way of 1.6 km/s, and their lifetimes a median of 1.6 ps. In the best, those are 0.23%, 1.5 km/s and 1.5 ps.", "By frequency, in steps of 20 cm⁻¹ from zero, the shares of the heat are 31, 42, 14, 3, 2, 2 and 2%, with 5% above 140. By branch, counted from the lowest at each wavevector, the first 6 carry 27, 40, 18, 2, 2 and 1%, and the other 78 together 11%.", "These are the 8 modes with the largest shares of the heat on this mesh of 175 wavevectors, each with its number of equivalent wavevectors, its frequency, speed and lifetime, and their joint share: branch 2 at q = (1/7, 0, 0), ×2, 17 cm⁻¹, 2.0 km/s, 11 ps, 10.0%; branch 2 at q = (1/7, 1/5, 0), ×2, 23 cm⁻¹, 2.4 km/s, 3.0 ps, 4.9%; branch 2 at q = (0, 0, 1/5), ×2, 19 cm⁻¹, 2.8 km/s, 2.1 ps, 4.6%; branch 1 at q = (0, 1/5, 0), ×2, 18 cm⁻¹, 1.6 km/s, 5.8 ps, 4.5%; branch 1 at q = (1/7, 0, 0), ×2, 13 cm⁻¹, 2.0 km/s, 4.9 ps, 4.5%; branch 3 at q = (1/7, 0, 0), ×2, 29 cm⁻¹, 3.5 km/s, 1.6 ps, 4.4%; branch 2 at q = (1/7, 0, 1/5), ×2, 26 cm⁻¹, 2.4 km/s, 3.1 ps, 4.3%; branch 1 at q = (1/7, 1/5, 0), ×2, 20 cm⁻¹, 2.3 km/s, 2.5 ps, 3.8%. The modes nearest Γ also stand for the longer waves that the mesh misses, so their shares, and those of the lowest frequencies, depend on the mesh. The four-phonon rates are sampled at random, so the lifetime and share of a mode that is scattered mostly that way can be far off.", "It would be 32% higher without four-phonon scattering, the same with one isotope of each element, and the same by relaxation times. Tunnelling between modes gives 89% of it, or 0.77 W/(m K), which is left out of the shares of the heat above. Our own correction for the longest sound waves, which phono3py's mesh samples poorly, gives 3% of the conductivity. In grains of 100 nm, whose walls scatter every phonon, it is 0.85 W/(m K), or 99% as much. That includes 0.77 W/(m K) of tunnelling, which was calculated again with the walls' scattering added to the modes' widths. Of the heat in those grains, tunnelling aside, half is carried below 29 cm⁻¹ and nine tenths below 83, and the lowest three branches carry 83%. With tunnelling, the conductivity within such a grain is 0.97 W/(m K) along a, 1.12 along b and 0.76 along c. Tunnelling isn't calculated again for the mean values without four-phonon scattering and with one isotope of each element, but is held at 0.77 W/(m K).", "By the fitted force constants, the lowest optical mode at Γ is 50 cm⁻¹, with 35% of its kinetic energy on O, 34% on N (22% on N1) and 20% on C (12% on C1); and the lowest mode of the waves that double the cell, at q = (0, 0, 1/2), is 29 cm⁻¹, with 41% of its kinetic energy on O (13% on O5 and 13% on O2), 29% on K and 22% on N. Under 40 cm⁻¹ the fit can be off by tens of cm⁻¹, and can hide a weak instability. A mode can be low because its atoms are heavy, so these shares needn't show which atom is held most loosely.", "At 300 K its phonons are strongly damped. Heat then also shifts their frequencies, which is left out, and can change the value by a third or more. The widths and the four-phonon share may be too high, and the conductivity too low, since the crystal has stiff bonds, with phonons up to 3248 cm⁻¹, and where such bonds swing, as in a molecular ion, this method can overstate four-phonon scattering. Hydrogen's zero-point motion is large, and its effect on the force constants is left out. In our test, r²SCAN gave LiH 1.5 times its measured conductivity, and NaH 3 times a pressed pellet's.", "A separate calculation of its harmonic spectrum, by frozen waves, found no imaginary mode at its own wavevectors."]}, "run_times": {"this_property": ["Drawing of randomly displaced supercells: 6 s on 4 vCPUs (AMD EPYC).", "r²SCAN single point, 140 runs: from 5 s (84 atoms, 4 k-points) to 24 s (112 atoms, 4 k-points) on 16 vCPUs, summing to 25 min.", "r²SCAN single point, 6 runs (84 atoms, 2 k-points): 14 to 17 s each on 4 vCPUs (AMD EPYC), summing to 93 s.", "r²SCAN DFPT permittivity and Born charges with their ground state (28 atoms, 48 k-points, further k-points of its own for the field's response): 19 s on 16 vCPUs (Intel Xeon).", "phono3py and FourPhonon, phonon Boltzmann transport with three-phonon scattering and randomly sampled four-phonon processes, after a fit of force constants to given forces (28 atoms, 175 three-phonon q-points): 22 min on 32 vCPUs (Intel Xeon).", "Together these used 19 vCPU-hours."]}}